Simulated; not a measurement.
{"title": "Surface group's replacement, on hydroxylated anatase TiO₂(001), with 4.7 terminal OH per nm²: H₂S replaces a surface OH with SH, releasing H₂O", "sort": "surface group's replacement", "process": "Steps of this sort occur in a surface's treatment before or during atomic layer deposition. These molecules and this surface are one of many combinations that were calculated for comparison, and need not be a working process.", "equation": "OH* + H₂S → SH* + H₂O", "notation": "A star marks what is bound to the surface.", "surface": "hydroxylated anatase TiO₂(001), with 4.7 terminal OH per nm²", "molecules": ["H₂S, hydrogen sulfide", "H₂O, water"], "series": [{"series": "on several surfaces: H₂S replaces a surface OH with SH, releasing H₂O", "what_changes": "the surface", "here": "hydroxylated anatase TiO₂(001), with 4.7 terminal OH per nm²"}, {"series": "on hydroxylated anatase TiO₂(001), with 4.7 terminal OH per nm²: HY replaces a surface OH with Y, releasing H₂O", "what_changes": "the molecule HY", "here": "H₂S"}], "method": {"slab": "The slab was cut from the bulk crystal, with 4 trilayers, of which the lowest 2 are held. Split water has opened every third row of its Ti–O–Ti bridges, at places that were sought with the learned potential PET-MAD and ranked in r²SCAN+rVV10. Its back has the same ending, which is held too. The cell has r²SCAN+rVV10's own lattice constants. The spacing of the opened rows is this cell's, and the slab leaves out the real clean face's reconstruction. One OH in six gives no hydrogen bond. For this record DFT relaxed all but the 63 held atoms of the slab's 126 (Ti₃₆H₁₂O₇₈), in a periodic cell of 11.33 by 11.33 Å at 90° (1.28 nm²) that is 27.5 Å high.", "dft": "Plane-wave PAW DFT in our DFT code, with a cutoff of 540 eV (around which the plane waves fade out), a 2×2 mesh of k-points shifted from Γ by 0.5 and 0.5 of a step, Gaussian smearing of 0.01 eV and a dipole correction. Each gas is one molecule in a box, at the same cutoff. Structures were converged on r²SCAN+rVV10's own forces, to 0.03 eV/Å unless a doubt says otherwise, by our optimiser, in which a learned potential only chooses the next point. Each energy is then a single point with a search for lower electronic states, magnetic ones included. The values in HSE06-D3(BJ), rev-vdW-DF2, RPBE and ωB97M-V are such single points on r²SCAN+rVV10's structures, and not those methods' own minima or saddles. RPBE has no dispersion term, so can put a state that dispersion binds, as it does a large adsorbed molecule, far too high.", "search": "Paths were searched with the potential PET-MAD (PET-MAD-S 1.6, learned from r²SCAN without spin), with D3(BJ) added. From 4 choices of reacting atoms it relaxed 213 poses with the bonds half made, tried to climb from 31 of them to saddles, and drove the bonds from 20 other starts, and found 45 paths, repeats included. The choices were of these sorts: in place of an OH bonded to one Ti, with the molecule's hydrogen going straight to the OH; in place of an OH bonded to one Ti, with the molecule's proton passed on by an OH bonded to one Ti. A second learned potential made 149 further searches for saddles and relaxed 200 poses of the adsorbed gas. 9 of the lowest paths were then tried in DFT. The record gives one that runs downhill from the gas if there is one, and otherwise the lowest, preferring those without side reactions. Each saddle has a negative curvature in DFT, and was followed down on both sides. A lower path, or another reaction altogether, may exist. Any barrier between the gas and the path's start wasn't searched for in DFT.", "zero_point_terms": "They are harmonic, from the vibrations of 10 atoms at and around the reacting bonds, with all the others held. Each is for r²SCAN+rVV10's own states, and needn't suit a method whose value is between others.", "warnings": "The optimiser's points go through the program's interface for dynamics, which can warn of a trajectory's energy whenever the search jumps to an unrelated structure. A real change of electronic state at a given structure shows against its single point, and is then listed as a doubt."}, "known_errors": ["This sort of step hasn't been checked against measurements. Where 17 of our saddles' energies from the gas were set against experiments, mostly for small molecules on silicon and metals, r²SCAN+rVV10 was off by 0.38 eV on average (70% of their mean size), and too low in 16. On the same structures the error was 0.30 eV (55%) in rev-vdW-DF2, 0.28 eV (51%) in RPBE.", "In 97 random steps of this kind, searched with one potential, a second search with twice the tries found a path more than 0.1 eV lower, or one with no barrier, in 16, where barriers averaged 0.9 eV. Three slower ones hadn't ended, and neither search can find a mechanism that wasn't among its routes.", "On our structures, mostly of non-metals, VASP's single points repeated 133 of r²SCAN+rVV10's barriers to 0.008 eV on average (1% of their mean size), and 159 reaction energies to 0.012 eV (1%). A finer k-mesh moved such values by under 0.01 eV on average (under 1%), and by 0.17 eV at most.", "Energies are electronic ones, extrapolated to no smearing, with no zero-point, thermal or entropy terms and no spin–orbit coupling. They hold for this slab and coverage, and the slab's size wasn't varied for this case."], "reacting_bonds": {"site_and_mechanism": "in place of an OH bonded to one Ti, with the molecule's hydrogen going straight to the OH", "bonds_to_form": ["H128–O119", "Ti108–S127"], "bonds_to_break": ["S127–H128"], "bonds_free_to_break_or_stay": ["Ti108–O119"]}, "outcome": "One saddle was found on the path. The path's largest rise is from the adsorbed complex to the products apart.", "values": [{"quantity": "barrier", "definition": "The energy of the saddle less that of the adsorbed complex. The path itself starts 0.36 eV above the latter, and no barrier between those two was calculated.", "eV": {"r²SCAN+rVV10": 0.7, "HSE06-D3(BJ)": 0.88, "rev-vdW-DF2": 0.82, "RPBE": 1.27, "ωB97M-V": 0.84}, "agreement": "The slab's 4 methods with dispersion span 0.18 eV, or 26% of r²SCAN+rVV10's value.", "zero_point_term_to_add_eV": {"r²SCAN+rVV10": -0.05}}, {"quantity": "saddle's energy from the gas", "definition": "The energy of the saddle less that of the reactants apart. It's negative where the saddle lies below the gas's level.", "eV": {"r²SCAN+rVV10": 0.24, "HSE06-D3(BJ)": 0.37, "rev-vdW-DF2": 0.38, "RPBE": 1.13, "ωB97M-V": 0.45}, "agreement": "The slab's 4 methods with dispersion agree on the sign, and span 0.21 eV, or 88% of r²SCAN+rVV10's value. RPBE, without dispersion, has the same sign as r²SCAN+rVV10.", "zero_point_term_to_add_eV": {"r²SCAN+rVV10": 0.02}}, {"quantity": "reverse barrier", "definition": "The energy of the saddle less that of the path's end.", "eV": {"r²SCAN+rVV10": 0.27, "HSE06-D3(BJ)": 0.33, "rev-vdW-DF2": 0.23, "RPBE": 0.2, "ωB97M-V": 0.38}, "agreement": "The slab's 4 methods with dispersion span 0.15 eV, or 56% of r²SCAN+rVV10's value.", "zero_point_term_to_add_eV": {"r²SCAN+rVV10": -0.16}}, {"quantity": "largest rise", "definition": "Each method's own largest rise from one state to a later one, between the reactants and the products, among the states that it calculated. In r²SCAN+rVV10 it's from the adsorbed complex to the products apart.", "eV": {"r²SCAN+rVV10": 1.08, "HSE06-D3(BJ)": 1.02, "rev-vdW-DF2": 1.04, "RPBE": 1.27, "ωB97M-V": 1.07}, "agreement": "The slab's 4 methods with dispersion span 0.06 eV, or 6% of r²SCAN+rVV10's value.", "zero_point_term_to_add_eV": {"r²SCAN+rVV10": -0.02}}, {"quantity": "adsorption energy", "definition": "The energy of the adsorbed complex less that of the reactants apart. It's negative where the gas binds, before it reacts. Only places near the reacting sites were searched.", "eV": {"r²SCAN+rVV10": -0.46, "HSE06-D3(BJ)": -0.51, "rev-vdW-DF2": -0.44, "RPBE": -0.14, "ωB97M-V": -0.39}, "agreement": "The slab's 4 methods with dispersion agree on the sign, and span 0.12 eV, or 26% of r²SCAN+rVV10's value. RPBE, without dispersion, has the same sign as r²SCAN+rVV10.", "zero_point_term_to_add_eV": {"r²SCAN+rVV10": 0.07}}, {"quantity": "reaction energy", "definition": "The energy of the products apart less that of the reactants apart. It's negative where the step releases energy. The surface after was relaxed from this path's end, and may not be in its lowest form.", "eV": {"r²SCAN+rVV10": 0.62, "HSE06-D3(BJ)": 0.51, "rev-vdW-DF2": 0.6, "RPBE": 0.67, "ωB97M-V": 0.68}, "agreement": "The slab's 4 methods with dispersion agree on the sign, and span 0.17 eV, or 27% of r²SCAN+rVV10's value. RPBE, without dispersion, has the same sign as r²SCAN+rVV10.", "zero_point_term_to_add_eV": {"r²SCAN+rVV10": 0.05}}, {"quantity": "reaction energy to the lowest product found", "definition": "The same equation's energy, to the lowest product of a separate search over sites and conformers, which a learned potential proposed and DFT relaxed. No path to that product was calculated. This case's series take this value. Its route or site, before it relaxed: in place of an OH bonded to one Ti, with the molecule's hydrogen going straight to the OH. In it Ti108 is bonded to O112, O96, O97, O90 and S127; S127 is bonded to H129 and Ti108.", "eV": {"r²SCAN+rVV10": 0.46, "HSE06-D3(BJ)": 0.33, "rev-vdW-DF2": 0.45, "RPBE": 0.51, "ωB97M-V": 0.52}, "agreement": "The slab's 4 methods with dispersion agree on the sign, and span 0.19 eV, or 41% of r²SCAN+rVV10's value. RPBE, without dispersion, has the same sign as r²SCAN+rVV10."}, {"quantity": "reaction energy before anything leaves", "definition": "The energy of the path's end less that of the reactants apart.", "eV": {"r²SCAN+rVV10": -0.03, "HSE06-D3(BJ)": 0.04, "rev-vdW-DF2": 0.16, "RPBE": 0.93, "ωB97M-V": 0.07}, "agreement": "The slab's 4 methods with dispersion lie on both sides of zero, and span 0.19 eV.", "zero_point_term_to_add_eV": {"r²SCAN+rVV10": 0.18}}, {"quantity": "desorption energy of what leaves", "definition": "The energy of the products apart less that of the path's end. It includes the surface's relaxation afterwards, and no barrier to it was searched for.", "eV": {"r²SCAN+rVV10": 0.65, "HSE06-D3(BJ)": 0.47, "rev-vdW-DF2": 0.45, "RPBE": -0.26, "ωB97M-V": 0.61}, "agreement": "The slab's 4 methods with dispersion agree on the sign, and span 0.20 eV, or 31% of r²SCAN+rVV10's value. RPBE, without dispersion, has the opposite sign to r²SCAN+rVV10.", "zero_point_term_to_add_eV": {"r²SCAN+rVV10": -0.13}}], "rate_constants": {"about": "log₁₀ of rates in s⁻¹ over one saddle at one site, by harmonic transition-state theory. Each takes its method's energies, and r²SCAN+rVV10's quantum vibrations of the atoms that the zero-point terms cover, with those under 50 cm⁻¹ raised to that. The spread is that of the methods with dispersion. It isn't the whole error, since tunnelling, other paths, anharmonic motion and the other atoms' entropy are left out. None is given where a barrier is too low for the theory, or from a molecule that the method binds by under 3kT. They haven't been checked against measurements, and aren't rates of growth or etching.", "tables": [{"of": "From the gas over the saddle. It's for a free site and an ideal gas at 1 Torr, and holds while adsorbed molecules mostly desorb again. None is given where they would mostly fill the site. The products lie above this saddle, so the whole step can be far slower.", "rates": [{"celsius": 100, "log10_per_second": {"r²SCAN+rVV10": -1.6, "HSE06-D3(BJ)": -3.3, "rev-vdW-DF2": -3.5, "RPBE": -13.5, "ωB97M-V": -4.4}, "spread_in_decades": 2.8}, {"celsius": 200, "log10_per_second": {"r²SCAN+rVV10": -0.8, "HSE06-D3(BJ)": -2.2, "rev-vdW-DF2": -2.3, "RPBE": -10.2, "ωB97M-V": -3.1}, "spread_in_decades": 2.3}, {"celsius": 300, "log10_per_second": {"r²SCAN+rVV10": -0.3, "HSE06-D3(BJ)": -1.4, "rev-vdW-DF2": -1.5, "RPBE": -8.0, "ωB97M-V": -2.1}, "spread_in_decades": 1.8}, {"celsius": 400, "log10_per_second": {"r²SCAN+rVV10": 0.1, "HSE06-D3(BJ)": -0.8, "rev-vdW-DF2": -0.9, "RPBE": -6.5, "ωB97M-V": -1.5}, "spread_in_decades": 1.6}]}, {"of": "From the adsorbed complex over the saddle. The molecule can desorb instead, so this doesn't rank gases by how readily they react. The products lie above this saddle, so the whole step can be far slower.", "rates": [{"celsius": 100, "log10_per_second": {"r²SCAN+rVV10": 3.2, "HSE06-D3(BJ)": 0.8, "rev-vdW-DF2": 1.5, "RPBE": null, "ωB97M-V": 1.3}, "spread_in_decades": 2.4}, {"celsius": 200, "log10_per_second": {"r²SCAN+rVV10": 5.1, "HSE06-D3(BJ)": 3.2, "rev-vdW-DF2": 3.8, "RPBE": null, "ωB97M-V": 3.6}, "spread_in_decades": 1.9}, {"celsius": 300, "log10_per_second": {"r²SCAN+rVV10": 6.3, "HSE06-D3(BJ)": 4.7, "rev-vdW-DF2": 5.2, "RPBE": null, "ωB97M-V": 5.1}, "spread_in_decades": 1.6}, {"celsius": 400, "log10_per_second": {"r²SCAN+rVV10": 7.2, "HSE06-D3(BJ)": 5.8, "rev-vdW-DF2": 6.3, "RPBE": null, "ωB97M-V": 6.1}, "spread_in_decades": 1.4}]}, {"of": "Backwards from the path's end over the saddle. The molecule can desorb instead, so this doesn't rank gases by how readily they react.", "rates": [{"celsius": 100, "log10_per_second": {"r²SCAN+rVV10": 11.1, "HSE06-D3(BJ)": 10.3, "rev-vdW-DF2": 11.7, "RPBE": null, "ωB97M-V": 9.6}, "spread_in_decades": 2.1}, {"celsius": 200, "log10_per_second": {"r²SCAN+rVV10": 11.4, "HSE06-D3(BJ)": 10.8, "rev-vdW-DF2": 11.9, "RPBE": null, "ωB97M-V": 10.3}, "spread_in_decades": 1.6}, {"celsius": 300, "log10_per_second": {"r²SCAN+rVV10": 11.7, "HSE06-D3(BJ)": 11.2, "rev-vdW-DF2": 12.1, "RPBE": null, "ωB97M-V": 10.7}, "spread_in_decades": 1.4}, {"celsius": 400, "log10_per_second": {"r²SCAN+rVV10": 11.9, "HSE06-D3(BJ)": 11.5, "rev-vdW-DF2": 12.2, "RPBE": null, "ωB97M-V": 11.0}, "spread_in_decades": 1.2}]}]}, "states": {"about": "All of these are r²SCAN+rVV10's, unless a key names another method. An atom's number is its place in the cell, and a bonded neighbour is any atom within about 1.3 times the sum of the covalent radii, which at a saddle can be a mere contact. Energies count from the surface before the step, with any arriving gas far away. An imaginary wavenumber is from DFT's curvature along a direction that the optimiser's model gave, so its size is a lower limit. Stiff vibrations are the harmonic ones above 1300 cm⁻¹, of the atoms around the reacting bonds alone. A slab's gap and edges are those of the whole thin slab at its k-points, surface states and underside included, so they aren't the material's own. Those points omit Γ, so they can overstate even the slab's gap, and serve only to compare states. Where a molecule has no bound empty level, its LUMO is a state of its box. The dipole is the whole cell's, and is positive where its positive end is on top.", "in_order": [{"state": "the surface before the step", "is": "a minimum", "lengths_Å": {"Ti108–O119": 1.75}, "stiff_vibrations_per_cm": [3099], "bonded_neighbours_Å": {"Ti108": "O119 1.75, O112 1.81, O96 1.97, O97 1.99, O90 2.03", "O119": "H122 0.99, Ti108 1.75"}, "bader_charges_e": {"Ti108": 2.31, "O119": -1.13}, "gap_eV": {"r²SCAN+rVV10": 3.1, "HSE06-D3(BJ)": 4.25}, "band_edges_from_the_vacuum_eV": {"r²SCAN+rVV10": {"highest_filled": -8.0, "lowest_empty": -4.9}, "HSE06-D3(BJ)": {"highest_filled": -8.79, "lowest_empty": -4.54}}, "dipole_e_Å": 0.01}, {"state": "the arriving gas", "is": "a molecule of H₂S", "lengths_Å": {"S127–H128": 1.34}, "stiff_vibrations_per_cm": [2703, 2716], "bonded_neighbours_Å": {"S127": "H129 1.34, H128 1.34", "H128": "S127 1.34"}, "bader_charges_e": {"S127": 0.05, "H128": -0.03}, "homo_lumo_gap_eV": {"r²SCAN+rVV10": 6.17, "HSE06-D3(BJ)": 6.44}}, {"state": "the adsorbed complex", "is": "a minimum off the path, the lowest that was found with the gas whole, which may lie at another site", "energy_eV": -0.46, "lengths_Å": {"S127–H128": 1.35, "S127–H126": 2.18, "H128–O117": 2.08}, "stiff_vibrations_per_cm": [2569, 2691, 2964], "bonded_neighbours_Å": {"O117": "H120 1.00, Ti107 1.77", "H126": "O123 0.99", "S127": "H129 1.34, H128 1.35", "H128": "S127 1.35"}, "bader_charges_e": {"O117": -1.16, "H126": 0.6, "S127": -0.03, "H128": 0.09, "sum over the atoms from the gas": 0.06}, "gap_eV": {"r²SCAN+rVV10": 2.27, "HSE06-D3(BJ)": 3.19}, "dipole_e_Å": -0.06}, {"state": "the path's start", "is": "a minimum", "energy_eV": -0.1, "lengths_Å": {"H128–O119": 2.5, "Ti108–S127": 2.71, "S127–H128": 1.36, "Ti108–O119": 2.03}, "other_bonds_since_the_reactants": "Ti104–O119 formed"}, {"state": "the saddle", "is": "a saddle", "energy_eV": 0.24, "lengths_Å": {"H128–O119": 1.37, "Ti108–S127": 2.57, "S127–H128": 1.52, "Ti108–O119": 2.36}, "angles_deg": {"S127–H128–O119": 151, "Ti108–O119–H128": 74, "H128–S127–Ti108": 66, "O119–Ti108–S127": 69}, "imaginary_wavenumber_per_cm": 612, "stiff_vibrations_per_cm": [1345, 2635, 3710], "bonded_neighbours_Å": {"Ti108": "O112 1.76, O96 1.91, O90 1.96, O97 1.97, O119 2.36, S127 2.57", "O119": "H122 0.97, Ti104 2.12, Ti108 2.36", "S127": "H129 1.35, H128 1.52, Ti108 2.57", "H128": "S127 1.52"}, "bader_charges_e": {"Ti108": 2.28, "O119": -1.22, "S127": -0.35, "H128": 0.39}, "gap_eV": {"r²SCAN+rVV10": 2.59, "HSE06-D3(BJ)": 3.61}, "dipole_e_Å": 0.03, "other_bonds_since_the_reactants": "Ti104–O119 formed"}, {"state": "the path's end", "is": "a minimum", "energy_eV": -0.03, "lengths_Å": {"H128–O119": 0.99, "Ti108–S127": 2.36, "S127–H128": 2.57, "Ti108–O119": 2.25}, "stiff_vibrations_per_cm": [1614, 2653, 3328, 3640], "bonded_neighbours_Å": {"Ti108": "O112 1.78, O96 1.93, O97 2.04, O90 2.08, O119 2.25, S127 2.36", "O119": "H122 0.97, H128 0.99, Ti108 2.25, Ti104 2.37", "S127": "H129 1.35, Ti108 2.36", "H128": "O119 0.99"}, "bader_charges_e": {"Ti108": 2.23, "O119": -1.25, "S127": -0.42, "H128": 0.65}, "gap_eV": {"r²SCAN+rVV10": 1.76, "HSE06-D3(BJ)": 2.59}, "dipole_e_Å": -0.06, "other_bonds_since_the_reactants": "Ti104–O119 formed"}, {"state": "the surface after the step", "is": "a minimum", "lengths_Å": {"Ti108–S127": 2.29}, "stiff_vibrations_per_cm": [2533], "bonded_neighbours_Å": {"Ti108": "O112 1.75, O96 1.97, O97 1.99, O90 2.09, S127 2.29", "S127": "H129 1.35, Ti108 2.29"}, "bader_charges_e": {"Ti108": 2.19, "S127": -0.5}, "gap_eV": {"r²SCAN+rVV10": 1.71, "HSE06-D3(BJ)": 2.55}, "band_edges_from_the_vacuum_eV": {"r²SCAN+rVV10": {"highest_filled": -6.7, "lowest_empty": -4.99}, "HSE06-D3(BJ)": {"highest_filled": -7.17, "lowest_empty": -4.63}}, "dipole_e_Å": -0.06}, {"state": "the leaving gas", "is": "a molecule of H₂O", "lengths_Å": {"H128–O119": 0.96}, "stiff_vibrations_per_cm": [1641, 3811, 3914], "bonded_neighbours_Å": {"O119": "H128 0.96, H122 0.96", "H128": "O119 0.96"}, "bader_charges_e": {"O119": -1.14, "H128": 0.57}, "homo_lumo_gap_eV": {"r²SCAN+rVV10": 7.22, "HSE06-D3(BJ)": 7.97}}]}, "structures": {"about": "Positions in Å of the reacting groups and the atoms that hold them, with the vacuum along +z. The slab is periodic in its plane, so two bonded atoms may be printed a cell apart. The minima and saddles are r²SCAN+rVV10's.", "the path's start": "O90 7.54 5.73 13.51; O96 9.44 5.64 15.10; O97 5.61 5.71 15.13; Ti104 7.61 1.54 15.61; Ti108 7.58 5.79 15.45; O112 7.53 7.58 15.92; O119 7.32 3.77 15.59; H122 6.36 3.71 15.61; S127 8.09 5.37 18.07; H128 8.08 4.02 17.96; H129 9.43 5.44 17.91", "the saddle": "O90 7.53 5.71 13.53; O96 9.42 5.70 15.12; O97 5.63 5.69 15.16; Ti104 7.63 1.54 15.62; Ti108 7.56 5.97 15.48; O112 7.54 7.68 15.92; O119 7.32 3.63 15.68; H122 6.36 3.67 15.56; S127 7.69 5.25 17.94; H128 7.48 4.10 16.96; H129 9.03 5.14 17.87", "the path's end": "O90 7.54 5.67 13.55; O96 9.44 5.76 15.11; O97 5.63 5.73 15.14; Ti104 7.59 1.41 15.53; Ti108 7.59 5.99 15.61; O112 7.49 7.72 15.98; O119 7.26 3.76 15.63; H122 6.32 3.81 15.39; S127 7.79 5.67 17.94; H128 7.25 3.55 16.60; H129 8.11 4.38 18.09"}, "run_times": ["search for the step's paths with the learned potential PET-MAD and D3(BJ) (129 atoms): 6,458 s on 16 vCPUs (AMD EPYC).", "first guesses at the step's saddles with the learned potential PET-MAD and D3(BJ) (129 atoms): 328 s on 16 vCPUs (Intel Xeon).", "searches for saddles and their ends with a learned potential, and not DFT, 3 runs (129 atoms): 16 to 226 s each on one shared H100.", "turning groups about their bonds, with no energies: 2 s on 4 vCPUs (Intel Xeon).", "relaxations with a learned potential, and not DFT, 2 runs (126 to 129 atoms): 21 to 31 s each on one shared H100.", "checks of the proposed structures with the learned potential PET-MAD and D3(BJ), 2 runs (129 atoms): 54 to 1,027 s each on 8 vCPUs (AMD EPYC, Intel Xeon).", "r²SCAN+rVV10 relaxation in our DFT code, with the learned potential PET-MAD choosing the steps, 11 runs (126 to 129 atoms): 74 to 259 s each on 16 vCPUs (AMD EPYC, Intel Xeon).", "r²SCAN+rVV10 single point in our DFT code, with a search for lower electronic states, 14 runs (126 to 129 atoms): 197 to 584 s each on 16 vCPUs (AMD EPYC, AMD EPYC 9755, Intel Xeon).", "r²SCAN+rVV10 relaxation of a molecule in our DFT code, with the learned potential PET-MAD choosing the steps, 2 runs (3 atoms): 13 to 14 s each on 8 vCPUs (AMD EPYC).", "r²SCAN+rVV10 single point of a molecule in our DFT code, with a search for lower electronic states, 2 runs (3 atoms): 16 to 20 s each on 8 vCPUs (AMD EPYC).", "r²SCAN+rVV10 search for saddles and their ends in our DFT code, with the learned potential PET-MAD choosing the steps (129 atoms): 3,487 s on 16 vCPUs (Intel Xeon).", "search for the lowest product with the learned potential PET-MAD and D3(BJ) (129 atoms): 662 s on 16 vCPUs (AMD EPYC).", "rev-vdW-DF2 single point in our DFT code, with a search for lower electronic states, 2 runs (126 atoms): 97 to 134 s each on 16 vCPUs (AMD EPYC).", "RPBE single point in our DFT code, with a search for lower electronic states, 2 runs (126 atoms): 88 to 270 s each on 16 vCPUs (AMD EPYC, Intel Xeon).", "HSE06-D3(BJ) single point in our DFT code, with a search for lower electronic states (126 atoms): 36 s on one H100.", "ωB97M-V single point in our DFT code, with a search for lower electronic states (126 atoms): 94 s on one H100.", "rev-vdW-DF2 single point of a molecule in our DFT code, with a search for lower electronic states, 2 runs (3 atoms): 10 to 12 s each on 8 vCPUs (AMD EPYC).", "RPBE single point of a molecule in our DFT code, with a search for lower electronic states, 2 runs (3 atoms): 6 to 10 s each on 8 vCPUs (AMD EPYC).", "HSE06-D3(BJ) single point of a molecule in our DFT code, with a search for lower electronic states, 2 runs (3 atoms): 11 s each on 8 vCPUs (AMD EPYC).", "ωB97M-V single point of a molecule in our DFT code, with a search for lower electronic states, 2 runs (3 atoms): 30 s each on 8 vCPUs (AMD EPYC).", "HSE06-D3(BJ) single point in our DFT code, with a search for lower electronic states (126 atoms): 38 s on one H200.", "ωB97M-V single point in our DFT code, with a search for lower electronic states (126 atoms): 80 s on one H200.", "rev-vdW-DF2 single points on 4 structures in our DFT code, with a search for lower electronic states (129 atoms): 530 s on 16 vCPUs (AMD EPYC).", "RPBE single points on 4 structures in our DFT code, with a search for lower electronic states (129 atoms): 1,113 s on 16 vCPUs (Intel Xeon).", "HSE06-D3(BJ) single points on 4 structures in our DFT code, with a search for lower electronic states (129 atoms): 142 s on one H100.", "ωB97M-V single points on 4 structures in our DFT code, with a search for lower electronic states (129 atoms): 364 s on one H100.", "r²SCAN+rVV10 force constants by finite differences in our DFT code, 5 runs (126 to 129 atoms): 620 to 4,043 s each on 16 vCPUs (AMD EPYC, Intel Xeon).", "r²SCAN+rVV10 force constants by finite differences in our DFT code, 2 runs (3 atoms): 31 to 34 s each on 8 vCPUs (AMD EPYC)."]}